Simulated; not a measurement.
{"step": "COH* → OH* + C*", "face": "MnP-type RhSi(011)", "about": "Part of a network of reactions for the thermal atomic layer deposition of RhSi on itself. The slab was cut from the crystal at rev-vdW-DF2's lattice (a = 5.570, b = 3.107, c = 6.393 Å), and is 7.0 Å thick, with its lowest 50% of atoms held and Si outermost. In rev-vdW-DF2 it had the lowest surface energy of 38 endings of 9 low-index faces that aren't polar, each in its smallest cell, at chemical potentials midway between those of the film's equilibria with its two neighbouring solids. In rev-vdW-DF2's tests of this slab with Cl, CO and an adatom, a finer k-mesh than the energies' moved an energy of adsorption by up to 0.02 eV (1.2%), and more held layers by 0.05 eV (3.8%), where the percentages are of those energies' mean size. The film is taken to be this form of the crystal, though it may grow in another, or be amorphous.", "method": "Plane-wave PAW DFT in our DFT code. rev-vdW-DF2 made the structures and vibrations, from starts that learned potentials proposed, and r²SCAN+rVV10, optB88-vdW and RPBE are single points on those structures. optB88-vdW is close kin to rev-vdW-DF2, so their agreement shows little, and RPBE has no dispersion, so it binds large fragments too weakly. A star marks what is adsorbed. Each fragment is alone in its cell on a clean face, where a film that grows is crowded and rough. Energies are electronic, with no zero-point energy unless they say so. The slab is Rh48Si48, with its lowest 48 atoms held, in a cell of 1.58 nm² by 22.5 Å, with a dipole correction. Its k-mesh is 2×2 shifted for structures and 2×2 shifted for energies, which are extrapolated from a Gaussian smearing of 0.2 eV. Each energy had a search for lower electronic states. rev-vdW-DF2's also tested for a magnet, and the other methods have spin only where it found one. Wavenumbers are with the slab held still, so by the reduced mass the stretch of a bond to one of its atoms is too low, by up to about half where that atom is much the lighter. Reactants and products are each at their lowest found, and apart, from runs that aren't among those timed here. Atoms count as bonded within 1.22 times the sum of their covalent radii plus 0.1 Å, and hollows of different stacking aren't told apart.", "search": "The learned potential PET-MAD began 18 scans and 40 guesses with the bonds half made, and refined the lowest, which it also tried at 24 other places. Another learned potential climbed from 32 copies of the lowest tops. DFT tried 3 of the lowest paths, and a lower one may exist. Moves between sites and conformers are taken to be faster than the step. One calculator jumped between all these structures, which is the likely cause of any warning on its trajectory's energy.", "known_errors": ["Against 15 barriers of small molecules on Ru, Rh, Ir and NiAl, derived from measurements (three are those of functionals that match molecular beams, one of them RPBE), the mean absolute error was 0.41 eV (46% of the mean size) in rev-vdW-DF2, 0.50 (55%) in r²SCAN+rVV10, 0.35 (39%) in optB88-vdW and 0.16 (18%) in RPBE. On average rev-vdW-DF2 put the 7 from the gas 0.56 eV (77%) too low, the 5 splittings on the surface 0.29 eV (31%) too low and the 3 recombinations 0.28 eV (22%) too high. In rev-vdW-DF2, 29 differences between them of over 0.2 eV (0.87 on average) were 58% off, and 86% had the right sign. So rev-vdW-DF2 missed our pass mark (0.2 eV and 25%, with differences under 50% off and 85% right in sign). RPBE met it. Trends between faces are barely tested. No measured case had a halogen, a precursor or a large ligand, or was on Mo or a silicide.", "A random 162 steps were searched again on PET-MAD alone, about three times as hard and from another seed. In rev-vdW-DF2 its top was over 0.1 eV lower (about 14% of a typical barrier) in 24, and that much higher in 11. Only 10 of the lower ones were converged saddles that lead to the products, and those were at most 0.5 eV lower.", "As a test of the program alone, VASP made r²SCAN+rVV10 single points on the same structures for 1099 steps of smaller fragments without spin. Its barriers differed from our DFT code's by a mean 0.004 eV (0.6% of their mean size), and by at most 0.03."], "outcome": "The top is a saddle that was converged on DFT's forces, with a negative curvature along its mode. DFT relaxations from its two sides gave the structures before and after it. Those could stop at 0.05 eV/Å, so either may be a shelf and no true minimum.", "top_above_the_reactants_eV": {"rev-vdW-DF2": 0.91, "r²SCAN+rVV10": 0.93, "optB88-vdW": 0.93, "RPBE": 1.01, "range": "0.10 eV, 11% of their mean size (0.02 eV without RPBE)"}, "reaction_energy_eV": {"rev-vdW-DF2": -0.88, "r²SCAN+rVV10": -1.04, "optB88-vdW": -0.96, "RPBE": -0.93, "range": "0.16 eV, 17% of their mean size (0.16 eV without RPBE)", "signs": "agree"}, "rates": {"about": "By transition-state theory, at kT/h over the highest in free energy of the top and the two sides, with no tunnelling, diffusion or count of equivalent paths. Where two fragments meet, a constant is per site, and is to be multiplied by both coverages. The adsorbate's atoms vibrate harmonically on a rigid slab, with imaginary modes and those under 50 cm⁻¹ raised to that, which understates the entropy of what is loosely bound.", "°C": [200, 300, 400], "forward": {"rev-vdW-DF2_zero_point_change_to_the_top_eV": -0.06, "rev-vdW-DF2_prefactor_over_the_top_at_300_°C_per_s": "2.6e+12", "log10_rate_constant_per_s": {"rev-vdW-DF2": [3.3, 4.9, 6.1], "r²SCAN+rVV10": [3.1, 4.7, 5.9], "optB88-vdW": [3.1, 4.7, 5.9], "RPBE": [2.3, 4.1, 5.4], "range": [1.0, 0.8, 0.7], "range_without_RPBE": [0.2, 0.2, 0.2]}}, "backward": {"rev-vdW-DF2_zero_point_change_to_the_top_eV": 0.0, "rev-vdW-DF2_prefactor_over_the_top_at_300_°C_per_s": "1.7e+12", "log10_rate_constant_per_s": {"rev-vdW-DF2": [-6.9, -3.6, -1.2], "r²SCAN+rVV10": [-8.8, -5.1, -2.5], "optB88-vdW": [-7.9, -4.4, -2.0], "RPBE": [-8.4, -4.8, -2.3], "range": [1.9, 1.5, 1.3], "range_without_RPBE": [1.9, 1.5, 1.3]}}}, "in_rev-vdW-DF2": {"apart": {"COH*": "C to 1 Rh and 1 Si", "C*": "C to 2 Rh and 2 Si", "OH*": "O to 1 Si"}, "along_the_path": {"before": {"eV_against_the_top_on_the_structures_mesh": -0.79, "parting_C1–O2_Å": 1.31, "bonded": "C to 1 Rh and 1 Si"}, "top": {"eV_against_the_top_on_the_structures_mesh": 0.0, "parting_C1–O2_Å": 1.86, "bonded": "C to 2 Rh and 2 Si; O to 1 Si"}, "after": {"eV_against_the_top_on_the_structures_mesh": -1.48, "parting_C1–O2_Å": 2.89, "bonded": "C to 2 Rh and 2 Si; O to 1 Si"}}, "at_the_top": {"bonds_to_the_slab_Å": {"C1–Si(s)": [1.82, 2.23], "C1–Rh(s)": [1.97, 2.06], "O2–Si(s)": [1.82]}, "own_bonds_Å": {"O2–H3": 0.98}, "bader_charge_e": -1.54, "bader_charges_e": {"C1": -0.98, "O2": -1.13, "H3": 0.57}, "work_function_eV": {"clean": 4.84, "with_it": 4.62}, "d_band_centre_of_the_bonded_atoms_when_clean_eV": -2.06, "largest_move_of_a_slab_atom_Å": 0.54, "wavenumbers_cm-1": "270i 157 362 436 515 652 730 813 3558", "structure_Å": "C1 0.00 0.00 0.69; O2 1.09 0.95 1.86; H3 1.67 0.27 2.27; Rh(s) -0.60 1.04 -0.87; Rh(s) 1.31 -0.91 -0.61; Si(s) 1.63 1.43 0.18; Si(s) -0.96 -1.52 0.41"}}, "run_times": ["a search for a fragment's poses with the learned potential PET-MAD (99 atoms): 169 s on 16 vCPUs (AMD EPYC).", "a search for a step's saddles with the learned potential PET-MAD (99 atoms): 1,459 s on 16 vCPUs (AMD EPYC).", "rev-vdW-DF2 search for a saddle and its ends in our DFT code, with the learned potential PET-MAD choosing the steps, 2 runs (99 atoms): 859 to 1,000 s each on 16 vCPUs (AMD EPYC).", "rev-vdW-DF2 relaxation of a slab in our DFT code (96 atoms): 34 s on 16 vCPUs (AMD EPYC).", "rev-vdW-DF2 single point on a slab in our DFT code, with a search for lower electronic states, 3 runs (96 to 99 atoms): 20 to 229 s each on 16 vCPUs (AMD EPYC).", "r²SCAN+rVV10 single point on a slab in our DFT code, with a search for lower electronic states, 2 runs (96 to 99 atoms): 98 to 167 s each on 16 vCPUs (AMD EPYC).", "optB88-vdW single point on a slab in our DFT code, with a search for lower electronic states, 2 runs (96 to 99 atoms): 33 to 34 s each on 16 vCPUs (AMD EPYC).", "RPBE single point on a slab in our DFT code, with a search for lower electronic states, 2 runs (96 to 99 atoms): 19 to 27 s each on 16 vCPUs (AMD EPYC).", "searches for saddles and their ends with a learned potential, and not DFT (99 atoms): 22 s on one shared H100.", "rev-vdW-DF2 force constants of an adsorbate by finite differences in our DFT code (99 atoms): 310 s on 16 vCPUs (AMD EPYC)."]}